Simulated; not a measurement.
{"formula": "Cu2HgSiS4", "space_group": "Pmn2_1", "property": "point defect", "of": {"defect": "Cu on Si's site"}, "method": {"name": "r²SCAN supercell at one k-point, searched from several starting structures in PBEsol, corrected for its size, and set against HSE06's band edges", "program": "VASP 6.6.1, with our DFT code for the band edges and the permittivity, and pydefect 0.10.1 for the correction", "known_error": "This sort of defect wasn't checked systematically, but donors' levels deeper than 0.1 eV were 0.4 eV from measured ones on average, and anion vacancies' 0.6 eV; formation energies were 0.5 eV off for Schottky and Frenkel pairs, nearly all in halides, and a like calculation of neutral oxygen vacancies was 0.8 eV off."}, "notes": ["Charges from +1 to −3 were calculated, in a supercell of 64 atoms whose images lie 11.8 Å apart. There, at one mean-value k-point, away from Γ, VASP relaxed twelve defect structures with PBEsol, and then, with r²SCAN, the best at each charge that the defect held. A relaxation stops, often at its first step in the second functional, once it is predicted to gain under 4 meV more in the first or 8 meV in the second, and that gain is counted. One that runs out of steps may have up to 50 meV left. The size correction (after Kumagai and Oba) uses a static permittivity of 10.2 to 15.0 by axis.", "Where Cu has a partly filled d or f shell, its levels are less sure, since r²SCAN misplaces such a shell.", "Each charge's spin was chosen in PBEsol, at a k-point that splits degenerate levels, so a higher one may be the true one. Only the nearest neighbours are listed, so longer bonds may be left out.", "The remaining notes are on the crystal's structure and ground state.", "r²SCAN puts Cu's and Ag's filled d levels too high, so such a compound's gap is typically 0.6 to 1.1 eV too narrow, and can close."], "caution": "Some of these results are doubtful; see the notes after them.", "values": {"host_band_gap_eV": 1.64, "stable_charges": null, "transition_levels": [{"charges": "0/-1", "above_valence_band_eV": null, "below_conduction_band_eV": null}, {"charges": "-1/-2", "above_valence_band_eV": null, "below_conduction_band_eV": null}], "formation_energy_with_fermi_level_at_valence_band_top_eV": {"0": null, "-1": null, "-2": null, "-3": 5.2}, "formation_energy_with_fermi_level_in_mid_gap_eV": null, "growth_for_these_energies": {"favours_the_defect": "most", "chemical_potentials_from_elements_at_0_K_eV": {"Cu": -0.34, "Si": -1.36}, "in_equilibrium_with": ["solid HgS from the Materials Project", "solid Cu₃SiS₄ from Alexandria"]}, "opposite_growth": {"chemical_potentials_from_elements_at_0_K_eV": {"Cu": -0.34, "Si": -1.27}, "in_equilibrium_with": ["elemental Hg", "solid SiS₂ from the Materials Project", "solid Cu₃SiS₄ from Alexandria"], "adds_to_formation_energy_eV": 0.09}, "unpaired_electrons": {"0": 1, "-1": 2, "-2": 1}}, "structure": {"cell": {"a": 7.609, "b": 6.447, "c": 6.266}, "sites": [["Cu", "4b", 0.2489, 0.1734, 0], ["Hg", "2a", 0, 0.3478, 0.4948], ["Si", "2a", 0, 0.6813, 0.0055], ["S", "2a", 0, 0.3576, 0.0893], ["S", "2a", 0, 0.7116, 0.6647], ["S", "4b", 0.2228, 0.8407, 0.1362]], "relaxed_in": "r²SCAN", "starting_structure": "a calculated one from the Materials Project"}, "ground_state": {"method": "r²SCAN", "program": "our DFT code", "energy_above_hull_meV_per_atom": 0, "magnetic_order": "none"}, "notes_on_the_results": {"notes": ["Aligned by the mean electrostatic potential, HSE06's valence-band top lies 0.72 eV below r²SCAN's, and its conduction-band bottom 0.17 eV above r²SCAN's, whose gap is 0.75 eV with the supercell's settings. These values leave out spin–orbit coupling, which hardly changes the ground state's gap. Unless it is said below, a deep level stays put while those edges move, so its depth changes by that edge's shift.", "At a charge of 0 the hole has a wide orbital made of the band's own states, so that hole's energy is counted from the valence-band top, and moves with it from r²SCAN to HSE06. It isn't clear whether one of its orbitals shifts with a band edge from r²SCAN to HSE06, which leaves its donor level and its acceptor level unsettled.", "At a charge of −2, with one unpaired electron, it has 4 S at 2.25 Å, where Si had 4 S at 2.15 Å. At a charge of −1, with two unpaired electrons, it has 4 S at 2.22 to 2.25 Å, where Si had 4 S at 2.15 Å. At a charge of 0, with one unpaired electron and 40% of the atoms' spin on two Cu and one S, it has 4 S at 2.21 to 2.25 Å, where Si had 4 S at 2.15 Å.", "The following capture's numbers are only for information, and aren't settled, since the energy of one of its two charges isn't. At a charge of −2 the defect can capture a hole from the valence-band top, which frees 1.35 eV. The atoms then move, by 2.0 amu^½ Å in mass-weighted distance, and give 0.10 eV to phonons, so the emission peaks at 1.25 eV. Of that relaxation, 0.06 eV is the correction for the cell's size, mostly for the ions' polarisation beyond it. The motion and its forces are only those within the cell. They relax too little within the cell for the phonons' energy to be told from noise, but by a classical estimate the band is 0.17 eV wide at half its height at 300 K. As it came, that energy is 26 meV, for a Huang–Rhys factor of 3.8, which is only for information. The two states' parabolas cross 4.0 eV up, which is the classical barrier to capture without light. Any error in HSE06's gap passes into these energies. With so little relaxation the barrier can't be told from noise either. In our tests in GaN, this method's emission peaks were 0.15 to 0.9 eV too low.", "This method gives each carrier all of its band edge's move from r²SCAN to HSE06, or none of it, though a carrier may really take a part. Carriers that several atoms near the defect share are given none, which may leave the calculated state too low at a charge of +1, 0, −1 and −2. Carriers in a wide orbital are given all of it, which raises the calculated state by 1.4 eV at a charge of +1, and may be too much. So the energy at a charge of +1, 0, −1 or −2 turns on that, and isn't settled. That leaves the list of stable charges, the formation energy in mid-gap and the levels (0/−1) and (−1/−2) unsettled.", "The closed shell at a charge of −3 didn't come out stable, but may be, since in r²SCAN the size correction and the valence-band top's move to HSE06's come to over two thirds of its level's height.", "These numbers aren't settled, and are only for information. With the Fermi level at the valence-band top, the formation energy came out at 1.90 eV at a charge of +1, 1.83 eV at 0, 2.00 eV at −1 and 3.35 eV at −2. Counted from the valence-band top, the runs put the level (0/−1) at 0.17 eV and the level (−1/−2) at 1.35 eV. In mid-gap the formation energy came out at 1.19 eV.", "With two or more holes, this defect may have a lower structure than the search found, since the atoms around it can then bond or move in more ways than were tried. So the values that this is likeliest to change aren't given, and the others are for the structures that were found."]}, "run_times": {"this_property": ["Our DFT code, r²SCAN single point (16 atoms, 36 k-points): 13 s on 4 vCPUs (AMD EPYC).", "Our DFT code, HSE06 single point with band energies (16 atoms, 54 k-points, bands at 2 k-points): 2.4 min on 16 vCPUs (AMD EPYC).", "Our DFT code, r²SCAN single point with band energies (16 atoms, 64 k-points, bands at 4 k-points): 13 s on 4 vCPUs (AMD EPYC).", "Our DFT code, r²SCAN DFPT Γ-point phonons, permittivity and Born charges with their ground state (16 atoms, 120 k-points, 504-point k-mesh for the density and further k-points of its own for the field's response): 3.1 min on 16 vCPUs (AMD EPYC).", "pydefect, finite-size charge corrections, 22 runs: 2 to 3 s each on 4 vCPUs (Intel Xeon), summing to 46 s.", "Its runs, timed or not, include those on the perfect crystal, and any on an element, but not those behind its hull of competing phases."]}}